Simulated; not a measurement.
{"formula": "LiSi2B", "space_group": "P4_2/nmc", "property": "Bader charges", "method": {"name": "r²SCAN, with Bader's analysis of the density", "program": "our DFT code", "known_error": "In our tests on over 100 crystals, our DFT code's and VASP's mean charges of an element differed by 0.01 e in the median, and by about 0.3 e at most, in perchlorates, where our DFT code's match a calculation with all the electrons."}, "notes": ["Sites are numbered by element in the order of the structure's list, and are given only where an element's atoms differ by 0.05 e or more.", "A Bader charge is not an oxidation state: in a salt it's usually smaller, and in an alloy it also counts how the atoms share the space.", "Our own script averages the atoms' charges, and gives any maximum of the density on a bond between two like atoms of a non-metal or metalloid to those atoms.", "The remaining notes are on the crystal's structure and ground state.", "The gap in r²SCAN is typically 20 to 30% too narrow, by our tests."], "structure": {"origin_choice": 2, "cell": {"a": 6.821, "c": 8.825}, "sites": [["Li", "8g", 0.25, 0.5037, 0.077], ["Si", "8g", 0.25, 0.0692, 0.3639], ["Si", "8g", 0.25, 0.5668, 0.6203], ["B", "8f", 0.5083, 0.4917, 0.25]], "relaxed_in": "r²SCAN", "starting_structure": "a calculated one from the Materials Project"}, "values": {"mean_charges_e": {"Li": 0.88, "Si": 0.66, "B": -2.19}, "charges_of_unlike_sites_e": {"Si1": 0.62, "Si2": 0.69}, "mean_basin_volumes_Å3": {"Li": 3.3, "Si": 15.2, "B": 17.6}}, "ground_state": {"method": "r²SCAN", "program": "our DFT code", "energy_above_hull_meV_per_atom": 5, "magnetic_order": "none"}, "run_times": {"this_property": ["Our DFT code, r²SCAN single point with Bader charges (32 atoms, 96 k-points): 31 s on 4 vCPUs (AMD EPYC)."]}}